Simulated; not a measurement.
{"formula": "Na2LiNp3Se6", "space_group": "C2/m", "property": "Mössbauer parameters", "of": {"nucleus": "237Np"}, "method": {"name": "r²SCAN+rVV10", "program": "dft", "known_error": "In our tests its isomer shifts missed 6 measured ones by 6 mm/s on average, of a range of 92."}, "notes": ["The parameters are for atoms at rest. They are calculated with harder PAW data than usual. Velocities are for the γ ray of 59.54 keV. The coupling is eQVzz, for the ground level's tabulated quadrupole moment Q of +3886 mb (Stone, IAEA, INDC(NDS)-0833, 2021). A site's number counts its element's sites in the structure's order.", "The isomer shift is against NpAl₂, from the density at the nucleus by a straight line that is fitted to the measured shifts of 6 sites. So few sites, of which only one is in a metal, make the known error itself unsure. The one of Np(VI) was missed by 16 mm/s when it was left out of the fit. We haven't compared this nucleus's calculated couplings with measured ones.", "Spin–orbit coupling is left out, which can move the gradients at and beside Np. In our tests it moved some heavy elements' by next to nothing, and Bi's in Bi₂Se₃ by over half.", "The gradients are those of the magnetic state, whose order, uneven filling of the orbitals or slight distortion can give a site a gradient or an asymmetry that the structure's symmetry forbids.", "The remaining notes are on the crystal's structure and ground state.", "A partly filled 5f shell has several states in r²SCAN, and a calculation can end in one that is up to 0.1 eV per atom above the lowest, with another gap and another ranking of the magnetic orders.", "The ground state's moments on neptunium are the spins alone, without the orbital moments that spin–orbit coupling brings. The real moments on neptunium, and their order, may be quite different, or they may vanish.", "r²SCAN puts the filled 5f levels of neptunium too high and the empty ones too low, so the real gap may be much wider than r²SCAN's.", "The ground state's two gaps alone don't show whether spin–orbit coupling has inverted the bands.", "With spin–orbit coupling a gap in r²SCAN+rVV10 is usually too narrow, unless the bands are inverted, so it needn't be nearer the real one than the gap without.", "r²SCAN+rVV10 can choose the wrong magnetic order, or give one to a crystal that really has none."], "caution": "The crystal's structure or ground state is in some doubt; see the notes after the results.", "structure": {"cell": {"a": 7.301, "b": 12.642, "c": 7.153, "beta": 109.9}, "sites": [["Na", "4g", 0, 0.3339, 0], ["Li", "2a", 0, 0, 0], ["Np", "2d", 0, 0.5, 0.5], ["Np", "4h", 0, 0.168, 0.5], ["Se", "4i", 0.2438, 0, 0.7442], ["Se", "8j", 0.2509, 0.3355, 0.7459]], "relaxed_in": "r²SCAN+rVV10", "starting_structure": "a calculated one from the Alexandria database"}, "values": {"sites": {"Np1": {"isomer_shift_mm_per_s": 23, "quadrupole_coupling_mm_per_s": null}, "Np2": {"isomer_shift_mm_per_s": 23, "quadrupole_coupling_mm_per_s": null}}, "mean_isomer_shift_mm_per_s": 23}, "ground_state": {"method": "r²SCAN+rVV10", "program": "dft", "energy_above_hull_meV_per_atom": 7, "magnetic_order": "ferromagnetic", "kind_of_order_is_decided_in_this_method": false}, "notes_on_the_results": {"notes": ["At Np1 the calculation gives a quadrupole coupling eQVzz of +14.84 mm/s, from Vzz = +7.58 at 73° to its shortest bond (to Se) and η = 0.43, with Vzz in 10²¹ V/m².", "At Np2 the calculation gives a quadrupole coupling eQVzz of +12.74 mm/s, from Vzz = +6.51 at 62° to its shortest bond (to Se) and η = 0.45, with Vzz in 10²¹ V/m².", "No quadrupole coupling is given as a value, since the f shell may be partly filled, and this calculation can't be relied on for which of its orbitals are filled.", "No hyperfine field is given, since at Np it usually comes mostly from the 5f electrons' orbital moment, which needs spin–orbit coupling.", "The remaining notes are on the crystal's structure and ground state.", "The magnetic order is undecided, since an order that lay near or below parallel spins in rougher runs has no final run on this structure.", "The gap depends on the magnetic order: on the k-points of the final runs in r²SCAN+rVV10, an order with opposed spins at +10.3 meV per Np has a gap about 0.4 eV wider than the given order's."]}, "run_times": {"this_property": ["r²SCAN+rVV10 single point with electric field gradients, with its SCF unconverged, 2 runs (24 atoms, 60 k-points, spin-polarised, 800 eV cutoff): 35 to 59 min each on 16 vCPUs (Intel Xeon).", "r²SCAN+rVV10 single point with electric field gradients (24 atoms, 60 k-points, spin-polarised, 800 eV cutoff): 3.9 h on 32 vCPUs (Intel Xeon).", "Together these used 149 vCPU-hours."]}}